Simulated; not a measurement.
{"formula": "CsLiCdP2O7", "space_group": "Pmc2_1", "property": "electric field gradients and quadrupole couplings", "method": {"name": "r²SCAN", "program": "dft", "known_error": "In our tests on 74 crystals, 83 quadrupole couplings of various elements lay typically 10% from the measured ones, and within 25% four times in five, though small ones can be far off."}, "notes": ["The gradients are for atoms at rest. Vzz is the tensor's principal value of largest size. A coupling is the size of eQVzz/h, for the isotope's tabulated quadrupole moment Q (Stone, IAEA, INDC(NDS)-0833, 2021). A site's number counts its element's sites in the structure's order.", "The remaining notes are on the crystal's structure and ground state.", "The gap in r²SCAN is typically 20 to 30% too narrow, by our tests."], "caution": "Some of these results are doubtful; see the notes after them.", "values": {"sites": {"Cs1": {"Vzz_1e21_V_per_m2": -7.41, "asymmetry": 0.8, "isotope": "133Cs", "quadrupole_coupling_size_MHz": 0.615, "highest_NQR_line_MHz": 0.123}, "Cs2": {"Vzz_1e21_V_per_m2": -6.26, "asymmetry": 0.82, "isotope": "133Cs", "quadrupole_coupling_size_MHz": 0.52, "highest_NQR_line_MHz": 0.103}, "Li": {"Vzz_1e21_V_per_m2": 0.07, "asymmetry": 0.91, "Vzz_axis": "at 62° to its shortest bond (to O)", "isotope": "7Li", "quadrupole_coupling_size_MHz": 0.067, "highest_NQR_line_MHz": 0.038}, "Cd": {"Vzz_1e21_V_per_m2": 4.4, "asymmetry": 0.66}, "P1": {"Vzz_1e21_V_per_m2": 5.81, "asymmetry": 0.16}, "P2": {"Vzz_1e21_V_per_m2": 5.8, "asymmetry": 0.18}, "O1": {"Vzz_1e21_V_per_m2": 13.2, "asymmetry": 0.43, "isotope": "17O", "quadrupole_coupling_size_MHz": 8.15, "highest_NQR_line_MHz": 2.36}, "O2": {"Vzz_1e21_V_per_m2": 13.3, "asymmetry": 0.42, "isotope": "17O", "quadrupole_coupling_size_MHz": 8.2, "highest_NQR_line_MHz": 2.38}, "O3": {"Vzz_1e21_V_per_m2": 9.22, "asymmetry": 0.22, "isotope": "17O", "quadrupole_coupling_size_MHz": 5.71, "highest_NQR_line_MHz": 1.7}, "O4": {"Vzz_1e21_V_per_m2": 7.86, "asymmetry": 0.22, "isotope": "17O", "quadrupole_coupling_size_MHz": 4.86, "highest_NQR_line_MHz": 1.44}, "O5": {"Vzz_1e21_V_per_m2": 7.74, "asymmetry": 0.27, "isotope": "17O", "quadrupole_coupling_size_MHz": 4.79, "highest_NQR_line_MHz": 1.42}, "O6": {"Vzz_1e21_V_per_m2": 7.93, "asymmetry": 0.31, "isotope": "17O", "quadrupole_coupling_size_MHz": 4.91, "highest_NQR_line_MHz": 1.44}, "O7": {"Vzz_1e21_V_per_m2": 7.64, "asymmetry": 0.2, "isotope": "17O", "quadrupole_coupling_size_MHz": 4.73, "highest_NQR_line_MHz": 1.41}, "O8": {"Vzz_1e21_V_per_m2": 9.21, "asymmetry": 0.28, "isotope": "17O", "quadrupole_coupling_size_MHz": 5.7, "highest_NQR_line_MHz": 1.68}}}, "structure": {"cell": {"a": 12.69, "b": 5.341, "c": 10.612}, "sites": [["Cs", "2a", 0, 0.0204, 0], ["Cs", "2b", 0.5, 0.4758, 0.2561], ["Li", "4c", 0.25, 0.479, 0.0134], ["Cd", "4c", 0.249, 0.0845, 0.7238], ["P", "4c", 0.1178, 0.4683, 0.2558], ["P", "4c", 0.3817, 0.0122, 0.498], ["O", "2a", 0, 0.4534, 0.8007], ["O", "2b", 0.5, 0.0637, 0.0414], ["O", "4c", 0.1202, 0.1848, 0.2571], ["O", "4c", 0.1379, 0.4106, 0.6278], ["O", "4c", 0.1894, 0.4064, 0.8527], ["O", "4c", 0.3123, 0.1735, 0.0694], ["O", "4c", 0.3594, 0.2746, 0.5469], ["O", "4c", 0.379, 0.0144, 0.8558]], "relaxed_in": "r²SCAN", "starting_structure": "a calculated one from the Materials Cloud three-dimensional crystals database, as copied in the data set Massive Atomic Diversity"}, "ground_state": {"method": "r²SCAN", "program": "dft", "energy_above_hull_meV_per_atom": 0, "magnetic_order": "none"}, "notes_on_the_results": {"notes": ["Where the asymmetry is near 1, Vzz's sign and axis say little."]}, "run_times": {"this_property": ["r²SCAN single point with electric field gradients (48 atoms, 60 k-points): 30 s on 16 vCPUs (AMD EPYC)."]}}